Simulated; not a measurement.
{"formula": "Nb3Se5Cl7", "space_group": "P2_1/m", "property": "relaxed structure and ground state", "method": {"name": "optB86b-vdW", "program": "VASP 6.6.1", "in_general": "The crystal is relaxed with density functional theory in VASP, a plane-wave PAW code, using optB86b-vdW, a nonlocal van der Waals functional, with spin. DFT starts from a learned potential's guess (PET-MAD or PET-OMat) where that lies near the starting structure, and from the starting structure too where the guess goes far. A few collinear magnetic orders are tried wherever a moment survives, and the relaxation keeps the starting symmetry unless such an order lowers it. All this is at 0 K, for perfectly ordered crystals, without zero-point energy, spin–orbit coupling or a Hubbard U. VASP gives the energies, forces and stresses, and our own optimiser moves the atoms and the cell, with the stress corrected for the finite cutoff."}, "values": {"volume_Å3_per_atom": 24.69, "density_g_per_cm3": 4.13, "formation_energy_eV_per_atom": -1.133, "band_gap_eV": 0.86, "least_direct_gap_eV": 0.91, "magnetic_order": "none"}, "structure": {"cell": {"a": 7.577, "b": 12.646, "c": 8.082, "beta": 106.95}, "sites": [["Nb", "2e", 0.0959, 0.25, 0.0174], ["Nb", "4f", 0.477, 0.1104, 0.44], ["Se", "2e", 0.0722, 0.25, 0.7292], ["Se", "4f", 0.209, 0.5303, 0.3684], ["Se", "4f", 0.3104, 0.0263, 0.6546], ["Cl", "2e", 0.2081, 0.25, 0.3698], ["Cl", "2e", 0.5538, 0.25, 0.684], ["Cl", "2e", 0.6791, 0.25, 0.3536], ["Cl", "4f", 0.1104, 0.6165, 0.964], ["Cl", "4f", 0.3549, 0.1171, 0.0977]], "relaxed_in": "optB86b-vdW", "starting_structure": "a measured one from the Crystallography Open Database", "before_relaxation": {"space_group": "P2_1/m", "cell": {"a": 7.599, "b": 12.675, "c": 8.051, "beta": 106.27}, "sites": [["Nb", "2e", 0.0939, 0.25, 0.0223], ["Nb", "4f", 0.4767, 0.11, 0.4392], ["Se", "2e", 0.0697, 0.25, 0.7369], ["Se", "4f", 0.213, 0.5303, 0.3756], ["Se", "4f", 0.315, 0.0265, 0.657], ["Cl", "2e", 0.2108, 0.25, 0.375], ["Cl", "2e", 0.5545, 0.25, 0.6819], ["Cl", "2e", 0.6762, 0.25, 0.3532], ["Cl", "4f", 0.1094, 0.6164, 0.9596], ["Cl", "4f", 0.354, 0.1182, 0.0983]]}}, "measured": ["Measured at an unlisted temperature: a = 7.599 Å, b = 12.675 Å, c = 8.051 Å and β = 106.27° (Rijnsdorp and Jellinek, Journal of Solid State Chemistry 28, 149, 1979; COD 1525157). The relaxed volume is 0.5% smaller. In the measured cell, the relaxed fractional coordinates put every atom within 0.07 Å of its measured place."], "notes_on_the_results": {"notes": ["Relaxed Nb₃Se₅Cl₇: space group P2_1/m, 30 atoms in the primitive cell, 24.69 Å³ per atom, 4.13 g/cm³", "Neighbours: Nb1 has 1 Se at 2.28 Å and 5 Cl (2 at 2.34, 2 at 2.52 and 1 at 2.72 Å) [NbSeCl₅ octahedron, uneven bonds, angles 75 to 102°]. Nb2 has 4 Cl at 2.56 to 2.65 Å, 4 Se (1 at 2.62, 2 at 2.63 and 1 at 2.65 Å) and 1 Nb at 2.94 Å. Se1 has 1 Nb at 2.28 Å. Se2 and Se3 have 1 Se at 2.33 Å and 2 Nb at 2.62 to 2.65 Å. Cl1 has 3 Nb (2 at 2.63 and 1 at 2.72 Å). Cl2, Cl3 and Cl5 have 2 Nb at 2.52 to 2.65 Å (86 to 107° apart). Cl4 has 1 Nb at 2.34 Å.", "The strongest bonds, judged by their lengths, form chains, and the shortest contact between those is Se–Cl at 3.32 Å.", "Formation energy: −1.133 eV per atom, from bcc Nb (space group Im-3m), trigonal Se (space group P3_121) and Cl₂ molecules.", "Magnetism: no moments. No lower state came from starting with parallel or opposed spins.", "Band gap (optB86b-vdW): 0.86 eV, indirect, from the zone-boundary point k = (0.5, 0, 0) to the zone-boundary point k = (0, 0, 0.5). The least direct gap is 0.91 eV, at the zone-boundary point k = (0.5, 0, 0). Here k is in the reciprocal axes of the conventional cell."]}, "run_times": {"this_calculation": ["VASP, optB86b-vdW single point, 4 runs (30 atoms): from 3.1 min (12 k-points, light settings) to 5.8 min (32 k-points) on 32 vCPUs, summing to 18 min.", "The learned potential PET-OMat, finite-difference Hessian to precondition DFT's relaxation, 3 runs (30 atoms): 10 to 16 s each on 4 vCPUs (Intel Xeon), summing to 38 s.", "VASP, optB86b-vdW relaxation, 3 runs (30 atoms): from 10 min (12 k-points, 3 steps) to 27 min (32 k-points, 3 steps) on 32 vCPUs (AMD EPYC), summing to 58 min.", "VASP, optB86b-vdW single point with band energies (30 atoms, 32 k-points, bands at 152 k-points): 21 min on 32 vCPUs (AMD EPYC).", "Together these used 52 vCPU-hours."]}}